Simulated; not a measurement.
{"formula": "Zr6Bi2Te", "space_group": "Amm2", "property": "plasma frequency and Fermi velocity", "method": {"name": "r²SCAN", "program": "The DFT code and BoltzTraP2 26.3.1", "known_error": "In our tests on 28 metals, its plasma frequencies missed the measured ones by 13% in the median and were mostly too high, most of all in the magnets Fe and FeSn, at 1.7 and 2.6 times the measured."}, "notes": ["BoltzTraP2 interpolated the bands from 1160 irreducible k-points. The sums over the Fermi surface are at 300 K, without spin–orbit coupling. The plasma frequency is Drude's, unscreened. All electrons are taken to have one mean free path λ, which isn't calculated. Correlations that make electrons heavier are left out."], "structure": {"cell": {"a": 3.939, "b": 13.403, "c": 8.018}, "sites": [["Zr", "2a", 0, 0, 0], ["Zr", "2b", 0.5, 0, 0.3133], ["Zr", "4d", 0, 0.1164, 0.5858], ["Zr", "4e", 0.5, 0.1984, 0.9282], ["Bi", "4d", 0, 0.1759, 0.2238], ["Te", "2b", 0.5, 0, 0.7524]], "relaxed_in": "r²SCAN", "starting_structure": "a calculated one from the Alexandria database"}, "values": {"plasma_frequency_eV": 2.26, "rms_fermi_velocity_1e5_m_per_s": 2.51, "resistivity_times_mean_free_path_1e-16_ohm_m2": 26.3, "lowest_plasma_frequency_eV": 2.18, "highest_plasma_frequency_eV": 2.39, "resistivity_times_mean_free_path_along_best_axis_1e-16_ohm_m2": 24.9, "resistivity_times_mean_free_path_along_worst_axis_1e-16_ohm_m2": 27.2}, "ground_state": {"method": "r²SCAN", "program": "dft", "energy_above_hull_meV_per_atom": 53, "magnetic_order": "none"}, "notes_on_the_results": {"notes": ["The plasma frequency is 2.39 eV along a, 2.19 along c and 2.18 along b, with a root mean square of 2.26. On their own k-mesh, these sums have 0.73 states per eV and atom at the Fermi level.", "The resistivity times λ is 24.9 × 10⁻¹⁶ Ω m² along a, 27.0 along b and 27.2 along c, with a harmonic mean of 26.3."]}, "run_times": {"this_property": ["r²SCAN single point with band energies (9 atoms, 224 k-points, bands at 73 k-points): 33 s on 4 vCPUs (AMD EPYC).", "r²SCAN single point with band energies, 6 runs (9 atoms, 224 k-points): from 14 s (bands at 176 k-points) to 51 s (bands at 1,160 k-points) on 16 vCPUs, summing to 3.1 min.", "BoltzTraP2, band interpolation and Boltzmann transport, 4 runs (9 atoms, 7 bands): from 3 s (73 irreducible k-points) to 9 s (1,160 irreducible k-points) on 4 vCPUs (AMD EPYC), summing to 19 s.", "Together these used 54 vCPU-minutes."]}}